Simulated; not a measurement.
{"material": "amorphous Hf₀.₉Nb₀.₁O₂.₀₅ on GaN", "family": "amorphous insulators on GaN and silicon carbide", "design": {"channel": "GaN", "host": "Hf", "guest": "Nb", "share": 0.1, "nitrogen": 0}, "what": "one periodic stack of amorphous Hf₀.₉Nb₀.₁O₂.₀₅ and GaN(0001), with two interfaces", "formula": "Ga120Hf32Nb4H18N120O83", "method": "Quenched from the melt with the learned potential PET-MAD, and partly relaxed in r²SCAN with the channel's inner planes held. The barriers use this stack's line-up, HSE06 edges for the channel, and dielectric-dependent PBE0 edges for the vibrating glass. The channel is two mirrored halves, whose backs are capped with hydrogen and face each other across a gap.", "check_against_measurements": {"summary": "Barriers for holes were compared with 18 photoemission values from three groups, mostly of simple oxides on GaN. A change of insulator within one group's values was 0.63 eV off, against 1.03 eV for predicting no change, but among the metal oxides alone it was hardly better than predicting no change. Barriers for electrons failed the same check (1.6 eV off, no better than no change), and oxynitrides, the interface's own dipole and the other properties are unchecked.", "properties": {"barrier for holes": {"bar": "missed, with an error in a change of 0.63 eV, where 0.5 was allowed and predicting no change gives 1.03", "least_change_taken_as_resolved": "0.65 eV"}}, "failed": {"barrier for electrons": "an error in a change of 1.63 eV, against a bar of 0.50 and 1.60 for predicting no change"}}, "known_limit": "Against 12 measured cases on GaN and SiC, ten of this method's conduction edges were within about 0.8 eV, as often high as low. MgO's was about 3 eV too low, and that of an oxide of Al and Ti 1.5 eV too high. So a change in the barrier for electrons between insulators was no better than predicting none.", "caveats": ["By our own rule, a cell is partly crystallised if its cations' strongest Bragg peak is over half a perfect crystal's. Glassy ones have 0.15 to 0.4 of it, and some lie between.", "The hybrid's gaps of these glasses can miss those of real films by about 2 eV either way. Silica's is 9.9 eV against a measured 8.9 (Afanas'ev and Stesmans, 2000), and MgO's barriers on GaN are 2.3 eV for holes and 0.1 for electrons, against a measured 1.2 and 2.8 (Supardan and colleagues, 2019)."], "against_photoemission": "This very pair wasn't compared. In the check's HfO₂ on GaN, the barrier for holes is 0.31 eV above the median of 2 series of measurements (whose values span 1.3 eV). This design may miss by another amount.", "quench_ps": 13.8, "partly_crystallised": false, "strongest_bragg_peak_of_the_cations": 0.303, "barriers_ev": {"electrons": 1.804, "holes": 0.926}, "r2scan_gap_at_one_k_point_ev": 2.385, "largest_force_left_ev_angstrom": 0.072, "structure_from_learned_potential": {"lattice_angstrom": [[9.567, 5.524, 0.0], [-9.567, 5.524, 0.0], [0.0, 0.0, 46.733]], "sites_fractional": [["Ga", 0.9997, 0.4991, 0.6009], ["Ga", 0.1682, 0.832, 0.5997], ["Ga", 0.005, 0.9998, 0.6016], ["Ga", 0.1712, 0.336, 0.6011], ["Ga", 0.3365, 0.6664, 0.5982], ["Ga", 0.3332, 0.1653, 0.5995], ["Ga", 0.4979, 0.4969, 0.6], ["Ga", 0.6692, 0.8329, 0.5994], ["Ga", 0.4999, 0.9971, 0.598], ["Ga", 0.6664, 0.3338, 0.6012], ["Ga", 0.8355, 0.6682, 0.6033], ["Ga", 0.8373, 0.1692, 0.5984], ["N", 0.1668, 0.6638, 0.5868], ["N", 0.3353, 0.9999, 0.5858], ["N", 0.1669, 0.1675, 0.5871], ["N", 0.3342, 0.498, 0.5854], ["N", 0.5038, 0.8323, 0.5851], ["N", 0.5004, 0.3318, 0.5863], ["N", 0.6679, 0.6647, 0.588], ["N", 0.838, 0.0011, 0.5868], ["N", 0.6688, 0.1687, 0.5868], ["N", 0.8335, 0.5019, 0.5877], ["N", 0.9993, 0.831, 0.587], ["N", 0.0032, 0.3347, 0.5866], ["Ga", 0.1663, 0.6661, 0.5449], ["Ga", 0.3332, 1.0, 0.5444], ["Ga", 0.1662, 0.1667, 0.5452], ["Ga", 0.3333, 0.4991, 0.5444], ["Ga", 0.5007, 0.833, 0.544], ["Ga", 0.5002, 0.3331, 0.5449], ["Ga", 0.6673, 0.666, 0.5454], ["Ga", 0.8345, 0.0002, 0.5449], ["Ga", 0.667, 0.1677, 0.5447], ["Ga", 0.8333, 0.5008, 0.5456], ["Ga", 0.9992, 0.8326, 0.5453], ["Ga", 0.0012, 0.3342, 0.5448], ["N", 0.0, 0.5, 0.5311], ["N", 0.1667, 0.8333, 0.5311], ["N", 0.0, 0.0, 0.5311], ["N", 0.1667, 0.3333, 0.5311], ["N", 0.3333, 0.6667, 0.5311], ["N", 0.3333, 0.1667, 0.5311], ["N", 0.5, 0.5, 0.5311], ["N", 0.6667, 0.8333, 0.5311], ["N", 0.5, 0.0, 0.5311], ["N", 0.6667, 0.3333, 0.5311], ["N", 0.8333, 0.6667, 0.5311], ["N", 0.8333, 0.1667, 0.5311], ["Ga", 0.0, 0.5, 0.4892], ["Ga", 0.1667, 0.8333, 0.4892], ["Ga", 0.0, 0.0, 0.4892], ["Ga", 0.1667, 0.3333, 0.4892], ["Ga", 0.3333, 0.6667, 0.4892], ["Ga", 0.3333, 0.1667, 0.4892], ["Ga", 0.5, 0.5, 0.4892], ["Ga", 0.6667, 0.8333, 0.4892], ["Ga", 0.5, 0.0, 0.4892], ["Ga", 0.6667, 0.3333, 0.4892], ["Ga", 0.8333, 0.6667, 0.4892], ["Ga", 0.8333, 0.1667, 0.4892], ["N", 0.1667, 0.6667, 0.4755], ["N", 0.3333, 1.0, 0.4755], ["N", 0.1667, 0.1667, 0.4755], ["N", 0.3333, 0.5, 0.4755], ["N", 0.5, 0.8333, 0.4755], ["N", 0.5, 0.3333, 0.4755], ["N", 0.6667, 0.6667, 0.4755], ["N", 0.8333, 1.0, 0.4755], ["N", 0.6667, 0.1667, 0.4755], ["N", 0.8333, 0.5, 0.4755], ["N", 0.0, 0.8333, 0.4755], ["N", 1.0, 0.3333, 0.4755], ["Ga", 0.1667, 0.6667, 0.4337], ["Ga", 0.3333, 1.0, 0.4337], ["Ga", 0.1667, 0.1667, 0.4337], ["Ga", 0.3333, 0.5, 0.4337], ["Ga", 0.5, 0.8333, 0.4337], ["Ga", 0.5, 0.3333, 0.4337], ["Ga", 0.6667, 0.6667, 0.4337], ["Ga", 0.8333, 1.0, 0.4337], ["Ga", 0.6667, 0.1667, 0.4337], ["Ga", 0.8333, 0.5, 0.4337], ["Ga", 0.0, 0.8333, 0.4337], ["Ga", 1.0, 0.3333, 0.4337], ["N", 0.0, 0.5, 0.42], ["N", 0.1667, 0.8333, 0.42], ["N", 0.0, 0.0, 0.42], ["N", 0.1667, 0.3333, 0.42], ["N", 0.3333, 0.6667, 0.42], ["N", 0.3333, 0.1667, 0.42], ["N", 0.5, 0.5, 0.42], ["N", 0.6667, 0.8333, 0.42], ["N", 0.5, 0.0, 0.42], ["N", 0.6667, 0.3333, 0.42], ["N", 0.8333, 0.6667, 0.42], ["N", 0.8333, 0.1667, 0.42], ["Ga", 0.0, 0.5, 0.3781], ["Ga", 0.1667, 0.8333, 0.3781], ["Ga", 0.0, 0.0, 0.3781], ["Ga", 0.1667, 0.3333, 0.3781], ["Ga", 0.3333, 0.6667, 0.3781], ["Ga", 0.3333, 0.1667, 0.3781], ["Ga", 0.5, 0.5, 0.3781], ["Ga", 0.6667, 0.8333, 0.3781], ["Ga", 0.5, 0.0, 0.3781], ["Ga", 0.6667, 0.3333, 0.3781], ["Ga", 0.8333, 0.6667, 0.3781], ["Ga", 0.8333, 0.1667, 0.3781], ["N", 0.1667, 0.6667, 0.3644], ["N", 0.3333, 1.0, 0.3644], ["N", 0.1667, 0.1667, 0.3644], ["N", 0.3333, 0.5, 0.3644], ["N", 0.5, 0.8333, 0.3644], ["N", 0.5, 0.3333, 0.3644], ["N", 0.6667, 0.6667, 0.3644], ["N", 0.8333, 1.0, 0.3644], ["N", 0.6667, 0.1667, 0.3644], ["N", 0.8333, 0.5, 0.3644], ["N", 0.0, 0.8333, 0.3644], ["N", 1.0, 0.3333, 0.3644], ["H", 0.3333, 1.0, 0.3426], ["H", 0.1667, 0.1667, 0.3426], ["H", 0.3333, 0.5, 0.3426], ["H", 0.5, 0.8333, 0.3426], ["H", 0.6667, 0.6667, 0.3426], ["H", 0.6667, 0.1667, 0.3426], ["H", 0.8333, 0.5, 0.3426], ["H", 0.0, 0.8333, 0.3426], ["H", 1.0, 0.3333, 0.3426], ["Ga", 0.0061, 0.5011, 0.0022], ["Ga", 0.1675, 0.8304, 0.9976], ["Ga", 0.0029, 0.0006, 0.9999], ["Ga", 0.1674, 0.3318, 0.9998], ["Ga", 0.3315, 0.6646, 0.9991], ["Ga", 0.3375, 0.1669, 0.9992], ["Ga", 0.4959, 0.4987, 0.9984], ["Ga", 0.6724, 0.835, 0.001], ["Ga", 0.4998, 0.9948, 0.9996], ["Ga", 0.6667, 0.3325, 0.0001], ["Ga", 0.8353, 0.6667, 0.0072], ["Ga", 0.836, 0.1666, 0.9995], ["N", 0.1699, 0.6683, 0.0144], ["N", 0.3331, 0.9963, 0.0129], ["N", 0.1712, 0.1665, 0.0136], ["N", 0.3313, 0.5001, 0.0137], ["N", 0.5004, 0.8296, 0.0134], ["N", 0.5033, 0.337, 0.0135], ["N", 0.6663, 0.664, 0.0136], ["N", 0.8365, 0.0017, 0.0142], ["N", 0.6666, 0.1642, 0.0131], ["N", 0.8349, 0.4987, 0.014], ["N", 0.0029, 0.8337, 0.0137], ["N", 0.0012, 0.3318, 0.0144], ["Ga", 0.1682, 0.6677, 0.0556], ["Ga", 0.3334, 0.9995, 0.0548], ["Ga", 0.1679, 0.1673, 0.0552], ["Ga", 0.3326, 0.5001, 0.0552], ["Ga", 0.4993, 0.8327, 0.0552], ["Ga", 0.5001, 0.3339, 0.0551], ["Ga", 0.6644, 0.6659, 0.0561], ["Ga", 0.8342, 0.0008, 0.0555], ["Ga", 0.6667, 0.1658, 0.0552], ["Ga", 0.8333, 0.4981, 0.0565], ["Ga", 0.0028, 0.8356, 0.056], ["Ga", 0.0005, 0.3325, 0.0557], ["N", 0.0, 0.5, 0.0693], ["N", 0.1667, 0.8333, 0.0693], ["N", 0.0, 0.0, 0.0693], ["N", 0.1667, 0.3333, 0.0693], ["N", 0.3333, 0.6667, 0.0693], ["N", 0.3333, 0.1667, 0.0693], ["N", 0.5, 0.5, 0.0693], ["N", 0.6667, 0.8333, 0.0693], ["N", 0.5, 0.0, 0.0693], ["N", 0.6667, 0.3333, 0.0693], ["N", 0.8333, 0.6667, 0.0693], ["N", 0.8333, 0.1667, 0.0693], ["Ga", 0.0, 0.5, 0.1111], ["Ga", 0.1667, 0.8333, 0.1111], ["Ga", 0.0, 0.0, 0.1111], ["Ga", 0.1667, 0.3333, 0.1111], ["Ga", 0.3333, 0.6667, 0.1111], ["Ga", 0.3333, 0.1667, 0.1111], ["Ga", 0.5, 0.5, 0.1111], ["Ga", 0.6667, 0.8333, 0.1111], ["Ga", 0.5, 0.0, 0.1111], ["Ga", 0.6667, 0.3333, 0.1111], ["Ga", 0.8333, 0.6667, 0.1111], ["Ga", 0.8333, 0.1667, 0.1111], ["N", 0.1667, 0.6667, 0.1248], ["N", 0.3333, 1.0, 0.1248], ["N", 0.1667, 0.1667, 0.1248], ["N", 0.3333, 0.5, 0.1248], ["N", 0.5, 0.8333, 0.1248], ["N", 0.5, 0.3333, 0.1248], ["N", 0.6667, 0.6667, 0.1248], ["N", 0.8333, 1.0, 0.1248], ["N", 0.6667, 0.1667, 0.1248], ["N", 0.8333, 0.5, 0.1248], ["N", 0.0, 0.8333, 0.1248], ["N", 1.0, 0.3333, 0.1248], ["Ga", 0.1667, 0.6667, 0.1667], ["Ga", 0.3333, 1.0, 0.1667], ["Ga", 0.1667, 0.1667, 0.1667], ["Ga", 0.3333, 0.5, 0.1667], ["Ga", 0.5, 0.8333, 0.1667], ["Ga", 0.5, 0.3333, 0.1667], ["Ga", 0.6667, 0.6667, 0.1667], ["Ga", 0.8333, 1.0, 0.1667], ["Ga", 0.6667, 0.1667, 0.1667], ["Ga", 0.8333, 0.5, 0.1667], ["Ga", 0.0, 0.8333, 0.1667], ["Ga", 1.0, 0.3333, 0.1667], ["N", 0.0, 0.5, 0.1804], ["N", 0.1667, 0.8333, 0.1804], ["N", 0.0, 0.0, 0.1804], ["N", 0.1667, 0.3333, 0.1804], ["N", 0.3333, 0.6667, 0.1804], ["N", 0.3333, 0.1667, 0.1804], ["N", 0.5, 0.5, 0.1804], ["N", 0.6667, 0.8333, 0.1804], ["N", 0.5, 0.0, 0.1804], ["N", 0.6667, 0.3333, 0.1804], ["N", 0.8333, 0.6667, 0.1804], ["N", 0.8333, 0.1667, 0.1804], ["Ga", 0.0, 0.5, 0.2223], ["Ga", 0.1667, 0.8333, 0.2223], ["Ga", 0.0, 0.0, 0.2223], ["Ga", 0.1667, 0.3333, 0.2223], ["Ga", 0.3333, 0.6667, 0.2223], ["Ga", 0.3333, 0.1667, 0.2223], ["Ga", 0.5, 0.5, 0.2223], ["Ga", 0.6667, 0.8333, 0.2223], ["Ga", 0.5, 0.0, 0.2223], ["Ga", 0.6667, 0.3333, 0.2223], ["Ga", 0.8333, 0.6667, 0.2223], ["Ga", 0.8333, 0.1667, 0.2223], ["N", 0.1667, 0.6667, 0.236], ["N", 0.3333, 1.0, 0.236], ["N", 0.1667, 0.1667, 0.236], ["N", 0.3333, 0.5, 0.236], ["N", 0.5, 0.8333, 0.236], ["N", 0.5, 0.3333, 0.236], ["N", 0.6667, 0.6667, 0.236], ["N", 0.8333, 1.0, 0.236], ["N", 0.6667, 0.1667, 0.236], ["N", 0.8333, 0.5, 0.236], ["N", 0.0, 0.8333, 0.236], ["N", 1.0, 0.3333, 0.236], ["H", 0.3333, 1.0, 0.2578], ["H", 0.1667, 0.1667, 0.2578], ["H", 0.3333, 0.5, 0.2578], ["H", 0.5, 0.8333, 0.2578], ["H", 0.6667, 0.6667, 0.2578], ["H", 0.6667, 0.1667, 0.2578], ["H", 0.8333, 0.5, 0.2578], ["H", 0.0, 0.8333, 0.2578], ["H", 1.0, 0.3333, 0.2578], ["O", 0.9991, 0.2213, 0.6981], ["Hf", 0.2121, 0.7306, 0.7752], ["Hf", 0.9162, 0.8998, 0.869], ["O", 0.4804, 0.6817, 0.7959], ["Hf", 0.8361, 0.5, 0.6676], ["O", 0.8509, 0.3374, 0.689], ["O", 0.327, 0.2356, 0.8506], ["O", 0.0097, 0.5048, 0.963], ["O", 0.887, 0.0272, 0.8997], ["O", 0.3997, 0.8767, 0.7905], ["O", 0.1749, 0.3591, 0.6406], ["Hf", 0.1501, 0.7947, 0.8596], ["O", 0.6096, 0.488, 0.7456], ["O", 0.9405, 0.7496, 0.8452], ["Nb", 0.6833, 0.0118, 0.6568], ["Hf", 0.52, 0.3503, 0.8286], ["Hf", 0.8848, 0.6524, 0.8048], ["O", 0.6578, 0.3482, 0.6407], ["O", 0.3861, 0.0924, 0.7468], ["Nb", 0.0026, 0.405, 0.777], ["O", 0.6769, 0.001, 0.7971], ["O", 0.0021, 0.0077, 0.9614], ["O", 0.2089, 0.5138, 0.9103], ["O", 0.3372, 0.3502, 0.7551], ["O", 0.1959, 0.402, 0.8506], ["Hf", 0.0268, 0.3497, 0.6669], ["O", 0.7877, 0.9801, 0.6876], ["O", 0.329, 0.6786, 0.9579], ["O", 0.4321, 0.7858, 0.8456], ["O", 0.4084, 0.4158, 0.6911], ["O", 0.1799, 0.2266, 0.9123], ["Nb", 0.2649, 0.1594, 0.7569], ["O", 0.6223, 0.0847, 0.6879], ["Hf", 0.4488, 0.0055, 0.7162], ["O", 0.6535, 0.0457, 0.8531], ["O", 0.3309, 0.1614, 0.6392], ["O", 0.7993, 0.7419, 0.7063], ["O", 0.2322, 0.1385, 0.7954], ["O", 0.8378, 0.6749, 0.6445], ["O", 0.693, 0.226, 0.9119], ["Hf", 0.0041, 0.1459, 0.9364], ["O", 0.4672, 0.5113, 0.9608], ["Nb", 0.3706, 0.5445, 0.6649], ["Hf", 0.1517, 0.6619, 0.9329], ["Hf", 0.5983, 0.5819, 0.7119], ["O", 0.1148, 0.9604, 0.8809], ["O", 0.9696, 0.519, 0.9083], ["O", 0.564, 0.695, 0.7457], ["O", 0.6753, 0.8361, 0.9622], ["Hf", 0.5879, 0.5417, 0.8863], ["O", 0.864, 0.1915, 0.96], ["O", 0.0975, 0.7511, 0.8043], ["O", 0.6263, 0.0168, 0.7378], ["Hf", 0.2822, 0.1522, 0.8896], ["O", 0.0846, 0.037, 0.743], ["O", 0.1634, 0.3235, 0.9601], ["O", 0.881, 0.7547, 0.7714], ["Hf", 0.9749, 0.8323, 0.7332], ["O", 0.4372, 0.3758, 0.9067], ["O", 0.3656, 0.8003, 0.7388], ["O", 0.9522, 0.2794, 0.9105], ["O", 0.3992, 0.133, 0.6893], ["Hf", 0.217, 0.9834, 0.6652], ["O", 0.2069, 0.7798, 0.8988], ["Hf", 0.5145, 0.15, 0.9392], ["Hf", 0.5103, 0.53, 0.7755], ["O", 0.3676, 0.6573, 0.6363], ["O", 0.7081, 0.8605, 0.6393], ["O", 0.8395, 0.1683, 0.6398], ["O", 0.1883, 0.844, 0.6378], ["O", 0.8971, 0.2521, 0.8567], ["O", 0.6859, 0.3272, 0.9605], ["O", 0.0065, 0.0743, 0.8393], ["Hf", 0.8626, 0.3603, 0.9375], ["O", 0.5258, 0.9763, 0.6363], ["O", 0.1065, 0.5455, 0.7474], ["O", 0.4991, 0.5946, 0.8559], ["O", 0.4701, 0.4702, 0.6393], ["O", 0.509, 0.9843, 0.9588], ["O", 0.381, 0.1753, 0.9616], ["Hf", 0.866, 0.857, 0.6675], ["O", 0.6024, 0.9318, 0.9041], ["O", 0.1193, 0.7825, 0.7421], ["O", 0.8844, 0.273, 0.7509], ["O", 0.0476, 0.9157, 0.6911], ["Hf", 0.5464, 0.8519, 0.7658], ["O", 0.1478, 0.7965, 0.9597], ["Hf", 0.4853, 0.3163, 0.6659], ["O", 0.3166, 0.9543, 0.8447], ["Hf", 0.0667, 0.438, 0.8781], ["O", 0.1969, 0.5267, 0.6857], ["O", 0.0104, 0.2587, 0.8014], ["O", 0.9912, 0.6295, 0.6937], ["Hf", 0.5848, 0.8038, 0.8706], ["O", 0.6611, 0.4607, 0.6885], ["Hf", 0.4901, 0.9991, 0.8253], ["Hf", 0.3224, 0.4375, 0.9309], ["O", 0.14, 0.6064, 0.8525], ["O", 0.2866, 0.8657, 0.6915], ["O", 0.4946, 0.6575, 0.9097], ["Hf", 0.7706, 0.1265, 0.89], ["O", 0.8997, 0.4751, 0.7936], ["O", 0.4086, 0.0964, 0.9039], ["O", 0.5405, 0.1943, 0.8162], ["O", 0.5121, 0.6824, 0.6857], ["Hf", 0.1778, 0.2454, 0.8241], ["Hf", 0.5227, 0.8062, 0.9392], ["Hf", 0.8124, 0.1666, 0.7136], ["O", 0.1935, 0.5537, 0.7965], ["Hf", 0.1701, 0.6727, 0.7096], ["O", 0.6544, 0.5234, 0.8042], ["Hf", 0.8316, 0.0914, 0.826], ["Hf", 0.3352, 0.5887, 0.8287], ["O", 0.7446, 0.7404, 0.8877], ["O", 0.9712, 0.4732, 0.6402], ["O", 0.375, 0.4171, 0.8104], ["O", 0.6364, 0.4277, 0.862], ["O", 0.0222, 0.9854, 0.6409], ["O", 0.7569, 0.8942, 0.8445]]}, "structure_after_r2scan": {"lattice_angstrom": [[9.567, 5.524, 0.0], [-9.567, 5.524, 0.0], [0.0, 0.0, 46.733]], "sites_fractional": [["Ga", 0.9997, 0.5005, 0.6009], ["Ga", 0.1686, 0.8337, 0.6], ["Ga", 0.005, 0.0011, 0.6017], ["Ga", 0.171, 0.3371, 0.6013], ["Ga", 0.3368, 0.6676, 0.5981], ["Ga", 0.3336, 0.1667, 0.5996], ["Ga", 0.4975, 0.498, 0.6], ["Ga", 0.6696, 0.8345, 0.5996], ["Ga", 0.5006, 0.9982, 0.598], ["Ga", 0.6665, 0.3354, 0.6012], ["Ga", 0.8357, 0.6699, 0.6032], ["Ga", 0.8373, 0.1702, 0.5987], ["N", 0.1672, 0.6655, 0.5869], ["N", 0.3357, 0.0012, 0.5859], ["N", 0.1674, 0.1689, 0.5872], ["N", 0.3339, 0.4989, 0.5854], ["N", 0.5042, 0.8333, 0.5851], ["N", 0.5005, 0.3332, 0.5864], ["N", 0.6679, 0.6659, 0.588], ["N", 0.8383, 0.0027, 0.5868], ["N", 0.6694, 0.1702, 0.5868], ["N", 0.8339, 0.5034, 0.5877], ["N", 0.9998, 0.8326, 0.587], ["N", 0.0033, 0.336, 0.5868], ["Ga", 0.1663, 0.6664, 0.545], ["Ga", 0.3334, 0.0003, 0.5445], ["Ga", 0.1663, 0.167, 0.5453], ["Ga", 0.3332, 0.4991, 0.5444], ["Ga", 0.5008, 0.8332, 0.544], ["Ga", 0.5002, 0.3333, 0.5449], ["Ga", 0.6673, 0.6663, 0.5455], ["Ga", 0.8347, 0.0004, 0.545], ["Ga", 0.6672, 0.1679, 0.5448], ["Ga", 0.8333, 0.5011, 0.5456], ["Ga", 0.9992, 0.8329, 0.5454], ["Ga", 0.0012, 0.3342, 0.545], ["N", 0.0, 0.5, 0.5311], ["N", 0.1667, 0.8333, 0.5311], ["N", 0.0, 0.0, 0.5311], ["N", 0.1667, 0.3333, 0.5311], ["N", 0.3333, 0.6667, 0.5311], ["N", 0.3333, 0.1667, 0.5311], ["N", 0.5, 0.5, 0.5311], ["N", 0.6667, 0.8333, 0.5311], ["N", 0.5, 0.0, 0.5311], ["N", 0.6667, 0.3333, 0.5311], ["N", 0.8333, 0.6667, 0.5311], ["N", 0.8333, 0.1667, 0.5311], ["Ga", 0.0, 0.5, 0.4892], ["Ga", 0.1667, 0.8333, 0.4892], ["Ga", 0.0, 0.0, 0.4892], ["Ga", 0.1667, 0.3333, 0.4892], ["Ga", 0.3333, 0.6667, 0.4892], ["Ga", 0.3333, 0.1667, 0.4892], ["Ga", 0.5, 0.5, 0.4892], ["Ga", 0.6667, 0.8333, 0.4892], ["Ga", 0.5, 0.0, 0.4892], ["Ga", 0.6667, 0.3333, 0.4892], ["Ga", 0.8333, 0.6667, 0.4892], ["Ga", 0.8333, 0.1667, 0.4892], ["N", 0.1667, 0.6667, 0.4755], ["N", 0.3333, 1.0, 0.4755], ["N", 0.1667, 0.1667, 0.4755], ["N", 0.3333, 0.5, 0.4755], ["N", 0.5, 0.8333, 0.4755], ["N", 0.5, 0.3333, 0.4755], ["N", 0.6667, 0.6667, 0.4755], ["N", 0.8333, 1.0, 0.4755], ["N", 0.6667, 0.1667, 0.4755], ["N", 0.8333, 0.5, 0.4755], ["N", 0.0, 0.8333, 0.4755], ["N", 1.0, 0.3333, 0.4755], ["Ga", 0.1667, 0.6667, 0.4337], ["Ga", 0.3333, 1.0, 0.4337], ["Ga", 0.1667, 0.1667, 0.4337], ["Ga", 0.3333, 0.5, 0.4337], ["Ga", 0.5, 0.8333, 0.4337], ["Ga", 0.5, 0.3333, 0.4337], ["Ga", 0.6667, 0.6667, 0.4337], ["Ga", 0.8333, 1.0, 0.4337], ["Ga", 0.6667, 0.1667, 0.4337], ["Ga", 0.8333, 0.5, 0.4337], ["Ga", 0.0, 0.8333, 0.4337], ["Ga", 1.0, 0.3333, 0.4337], ["N", 0.0, 0.5, 0.42], ["N", 0.1667, 0.8333, 0.42], ["N", 0.0, 0.0, 0.42], ["N", 0.1667, 0.3333, 0.42], ["N", 0.3333, 0.6667, 0.42], ["N", 0.3333, 0.1667, 0.42], ["N", 0.5, 0.5, 0.42], ["N", 0.6667, 0.8333, 0.42], ["N", 0.5, 0.0, 0.42], ["N", 0.6667, 0.3333, 0.42], ["N", 0.8333, 0.6667, 0.42], ["N", 0.8333, 0.1667, 0.42], ["Ga", 0.0, 0.5, 0.3781], ["Ga", 0.1667, 0.8333, 0.3781], ["Ga", 0.0, 0.0, 0.3781], ["Ga", 0.1667, 0.3333, 0.3781], ["Ga", 0.3333, 0.6667, 0.3781], ["Ga", 0.3333, 0.1667, 0.3781], ["Ga", 0.5, 0.5, 0.3781], ["Ga", 0.6667, 0.8333, 0.3781], ["Ga", 0.5, 0.0, 0.3781], ["Ga", 0.6667, 0.3333, 0.3781], ["Ga", 0.8333, 0.6667, 0.3781], ["Ga", 0.8333, 0.1667, 0.3781], ["N", 0.1667, 0.6667, 0.3644], ["N", 0.3333, 1.0, 0.3644], ["N", 0.1667, 0.1667, 0.3644], ["N", 0.3333, 0.5, 0.3644], ["N", 0.5, 0.8333, 0.3644], ["N", 0.5, 0.3333, 0.3644], ["N", 0.6667, 0.6667, 0.3644], ["N", 0.8333, 1.0, 0.3644], ["N", 0.6667, 0.1667, 0.3644], ["N", 0.8333, 0.5, 0.3644], ["N", 0.0, 0.8333, 0.3644], ["N", 1.0, 0.3333, 0.3644], ["H", 0.3333, 1.0, 0.3426], ["H", 0.1667, 0.1667, 0.3426], ["H", 0.3333, 0.5, 0.3426], ["H", 0.5, 0.8333, 0.3426], ["H", 0.6667, 0.6667, 0.3426], ["H", 0.6667, 0.1667, 0.3426], ["H", 0.8333, 0.5, 0.3426], ["H", 0.0, 0.8333, 0.3426], ["H", 1.0, 0.3333, 0.3426], ["Ga", 0.0037, 0.5008, 0.0023], ["Ga", 0.1649, 0.8303, 0.9977], ["Ga", 0.0002, 0.0015, 0.9994], ["Ga", 0.1648, 0.3326, 0.9997], ["Ga", 0.3289, 0.6644, 0.999], ["Ga", 0.3341, 0.1668, 0.9993], ["Ga", 0.4928, 0.4983, 0.9983], ["Ga", 0.6697, 0.8349, 0.0007], ["Ga", 0.4971, 0.9951, 0.9997], ["Ga", 0.6634, 0.3329, 0.0003], ["Ga", 0.8334, 0.6671, 0.0068], ["Ga", 0.8333, 0.1672, 0.9997], ["N", 0.168, 0.6681, 0.0144], ["N", 0.331, 0.9966, 0.013], ["N", 0.1684, 0.167, 0.0135], ["N", 0.329, 0.5003, 0.0138], ["N", 0.4981, 0.8299, 0.0133], ["N", 0.5002, 0.3368, 0.0136], ["N", 0.6641, 0.664, 0.0134], ["N", 0.8337, 0.0016, 0.014], ["N", 0.6641, 0.1647, 0.0132], ["N", 0.8326, 0.4989, 0.0141], ["N", 0.0007, 0.8347, 0.0135], ["N", 0.9988, 0.3316, 0.0146], ["Ga", 0.168, 0.6677, 0.0555], ["Ga", 0.333, 0.9995, 0.0548], ["Ga", 0.1675, 0.1674, 0.055], ["Ga", 0.3322, 0.5001, 0.0552], ["Ga", 0.4989, 0.8327, 0.0552], ["Ga", 0.4996, 0.3339, 0.0551], ["Ga", 0.6641, 0.6658, 0.0559], ["Ga", 0.8338, 0.0009, 0.0554], ["Ga", 0.6663, 0.1658, 0.0551], ["Ga", 0.833, 0.4982, 0.0564], ["Ga", 0.0025, 0.8357, 0.0558], ["Ga", 0.0003, 0.3324, 0.0557], ["N", 0.0, 0.5, 0.0693], ["N", 0.1667, 0.8333, 0.0693], ["N", 0.0, 0.0, 0.0693], ["N", 0.1667, 0.3333, 0.0693], ["N", 0.3333, 0.6667, 0.0693], ["N", 0.3333, 0.1667, 0.0693], ["N", 0.5, 0.5, 0.0693], ["N", 0.6667, 0.8333, 0.0693], ["N", 0.5, 0.0, 0.0693], ["N", 0.6667, 0.3333, 0.0693], ["N", 0.8333, 0.6667, 0.0693], ["N", 0.8333, 0.1667, 0.0693], ["Ga", 0.0, 0.5, 0.1111], ["Ga", 0.1667, 0.8333, 0.1111], ["Ga", 0.0, 0.0, 0.1111], ["Ga", 0.1667, 0.3333, 0.1111], ["Ga", 0.3333, 0.6667, 0.1111], ["Ga", 0.3333, 0.1667, 0.1111], ["Ga", 0.5, 0.5, 0.1111], ["Ga", 0.6667, 0.8333, 0.1111], ["Ga", 0.5, 0.0, 0.1111], ["Ga", 0.6667, 0.3333, 0.1111], ["Ga", 0.8333, 0.6667, 0.1111], ["Ga", 0.8333, 0.1667, 0.1111], ["N", 0.1667, 0.6667, 0.1248], ["N", 0.3333, 1.0, 0.1248], ["N", 0.1667, 0.1667, 0.1248], ["N", 0.3333, 0.5, 0.1248], ["N", 0.5, 0.8333, 0.1248], ["N", 0.5, 0.3333, 0.1248], ["N", 0.6667, 0.6667, 0.1248], ["N", 0.8333, 1.0, 0.1248], ["N", 0.6667, 0.1667, 0.1248], ["N", 0.8333, 0.5, 0.1248], ["N", 0.0, 0.8333, 0.1248], ["N", 1.0, 0.3333, 0.1248], ["Ga", 0.1667, 0.6667, 0.1667], ["Ga", 0.3333, 1.0, 0.1667], ["Ga", 0.1667, 0.1667, 0.1667], ["Ga", 0.3333, 0.5, 0.1667], ["Ga", 0.5, 0.8333, 0.1667], ["Ga", 0.5, 0.3333, 0.1667], ["Ga", 0.6667, 0.6667, 0.1667], ["Ga", 0.8333, 1.0, 0.1667], ["Ga", 0.6667, 0.1667, 0.1667], ["Ga", 0.8333, 0.5, 0.1667], ["Ga", 0.0, 0.8333, 0.1667], ["Ga", 1.0, 0.3333, 0.1667], ["N", 0.0, 0.5, 0.1804], ["N", 0.1667, 0.8333, 0.1804], ["N", 0.0, 0.0, 0.1804], ["N", 0.1667, 0.3333, 0.1804], ["N", 0.3333, 0.6667, 0.1804], ["N", 0.3333, 0.1667, 0.1804], ["N", 0.5, 0.5, 0.1804], ["N", 0.6667, 0.8333, 0.1804], ["N", 0.5, 0.0, 0.1804], ["N", 0.6667, 0.3333, 0.1804], ["N", 0.8333, 0.6667, 0.1804], ["N", 0.8333, 0.1667, 0.1804], ["Ga", 0.0, 0.5, 0.2223], ["Ga", 0.1667, 0.8333, 0.2223], ["Ga", 0.0, 0.0, 0.2223], ["Ga", 0.1667, 0.3333, 0.2223], ["Ga", 0.3333, 0.6667, 0.2223], ["Ga", 0.3333, 0.1667, 0.2223], ["Ga", 0.5, 0.5, 0.2223], ["Ga", 0.6667, 0.8333, 0.2223], ["Ga", 0.5, 0.0, 0.2223], ["Ga", 0.6667, 0.3333, 0.2223], ["Ga", 0.8333, 0.6667, 0.2223], ["Ga", 0.8333, 0.1667, 0.2223], ["N", 0.1667, 0.6667, 0.236], ["N", 0.3333, 1.0, 0.236], ["N", 0.1667, 0.1667, 0.236], ["N", 0.3333, 0.5, 0.236], ["N", 0.5, 0.8333, 0.236], ["N", 0.5, 0.3333, 0.236], ["N", 0.6667, 0.6667, 0.236], ["N", 0.8333, 1.0, 0.236], ["N", 0.6667, 0.1667, 0.236], ["N", 0.8333, 0.5, 0.236], ["N", 0.0, 0.8333, 0.236], ["N", 1.0, 0.3333, 0.236], ["H", 0.3333, 1.0, 0.2578], ["H", 0.1667, 0.1667, 0.2578], ["H", 0.3333, 0.5, 0.2578], ["H", 0.5, 0.8333, 0.2578], ["H", 0.6667, 0.6667, 0.2578], ["H", 0.6667, 0.1667, 0.2578], ["H", 0.8333, 0.5, 0.2578], ["H", 0.0, 0.8333, 0.2578], ["H", 1.0, 0.3333, 0.2578], ["O", 0.9963, 0.2253, 0.6983], ["Hf", 0.2072, 0.7347, 0.7755], ["Hf", 0.9094, 0.9048, 0.8693], ["O", 0.4866, 0.6853, 0.7956], ["Hf", 0.8355, 0.5041, 0.6675], ["O", 0.8482, 0.341, 0.6889], ["O", 0.3196, 0.2386, 0.8509], ["O", 0.0032, 0.5017, 0.9635], ["O", 0.8801, 0.0321, 0.8999], ["O", 0.3966, 0.8763, 0.7905], ["O", 0.1719, 0.3599, 0.6407], ["Hf", 0.1392, 0.7993, 0.8611], ["O", 0.6113, 0.4907, 0.7452], ["O", 0.9318, 0.7579, 0.8449], ["Nb", 0.6829, 0.0143, 0.6571], ["Hf", 0.5152, 0.3522, 0.8293], ["Hf", 0.8819, 0.6592, 0.8049], ["O", 0.6571, 0.352, 0.6405], ["O", 0.3787, 0.0907, 0.7474], ["Nb", 0.0003, 0.4104, 0.7772], ["O", 0.6731, 0.0006, 0.7968], ["O", 0.9962, 0.0124, 0.9612], ["O", 0.1989, 0.5165, 0.9098], ["O", 0.3361, 0.3515, 0.7551], ["O", 0.1898, 0.4106, 0.8498], ["Hf", 0.0256, 0.3534, 0.667], ["O", 0.7855, 0.982, 0.6878], ["O", 0.3237, 0.676, 0.9579], ["O", 0.4229, 0.7802, 0.8455], ["O", 0.4068, 0.4191, 0.691], ["O", 0.1715, 0.2332, 0.912], ["Nb", 0.2598, 0.1604, 0.7573], ["O", 0.6208, 0.0872, 0.6879], ["Hf", 0.4463, 0.0094, 0.7165], ["O", 0.6447, 0.0461, 0.853], ["O", 0.3317, 0.164, 0.6392], ["O", 0.7977, 0.7445, 0.7061], ["O", 0.2258, 0.1417, 0.7958], ["O", 0.8375, 0.6783, 0.6443], ["O", 0.6827, 0.2243, 0.9123], ["Hf", 0.9966, 0.1507, 0.9364], ["O", 0.4603, 0.5081, 0.9608], ["Nb", 0.3687, 0.547, 0.665], ["Hf", 0.1423, 0.66, 0.9328], ["Hf", 0.5968, 0.5847, 0.7117], ["O", 0.1078, 0.9645, 0.8815], ["O", 0.9577, 0.5225, 0.9097], ["O", 0.559, 0.6944, 0.7449], ["O", 0.6672, 0.834, 0.9619], ["Hf", 0.5845, 0.5441, 0.8874], ["O", 0.8556, 0.1918, 0.9603], ["O", 0.0926, 0.7598, 0.8035], ["O", 0.6237, 0.0205, 0.7382], ["Hf", 0.2761, 0.1584, 0.8901], ["O", 0.0788, 0.0395, 0.7436], ["O", 0.1564, 0.3278, 0.9603], ["O", 0.8751, 0.76, 0.7715], ["Hf", 0.9721, 0.8355, 0.7333], ["O", 0.4289, 0.3775, 0.9068], ["O", 0.363, 0.8037, 0.7387], ["O", 0.9417, 0.2826, 0.9105], ["O", 0.3994, 0.1381, 0.6897], ["Hf", 0.2157, 0.9876, 0.6655], ["O", 0.2034, 0.7826, 0.8994], ["Hf", 0.5051, 0.1488, 0.9394], ["Hf", 0.5115, 0.5309, 0.7749], ["O", 0.3645, 0.6581, 0.6362], ["O", 0.7083, 0.8631, 0.6392], ["O", 0.8398, 0.1707, 0.64], ["O", 0.1846, 0.8476, 0.6381], ["O", 0.8871, 0.2537, 0.8567], ["O", 0.6755, 0.3283, 0.9607], ["O", 0.0002, 0.079, 0.8397], ["Hf", 0.8529, 0.3621, 0.9378], ["O", 0.5267, 0.9787, 0.6362], ["O", 0.1068, 0.5498, 0.7475], ["O", 0.4979, 0.5943, 0.8561], ["O", 0.4679, 0.4718, 0.6392], ["O", 0.5018, 0.9836, 0.9589], ["O", 0.3701, 0.1724, 0.9615], ["Hf", 0.8652, 0.8604, 0.6676], ["O", 0.5945, 0.9312, 0.9039], ["O", 0.1151, 0.7847, 0.7419], ["O", 0.8824, 0.279, 0.751], ["O", 0.0463, 0.9214, 0.6914], ["Hf", 0.5426, 0.8536, 0.7653], ["O", 0.1419, 0.7956, 0.9601], ["Hf", 0.4851, 0.3199, 0.6658], ["O", 0.3094, 0.9505, 0.8448], ["Hf", 0.0557, 0.439, 0.8773], ["O", 0.1955, 0.5298, 0.6857], ["O", 0.0059, 0.2629, 0.8016], ["O", 0.99, 0.6328, 0.6938], ["Hf", 0.5776, 0.8029, 0.8706], ["O", 0.6602, 0.4646, 0.6882], ["Hf", 0.482, 0.9986, 0.8255], ["Hf", 0.3149, 0.4422, 0.9307], ["O", 0.0953, 0.6011, 0.8539], ["O", 0.2842, 0.8704, 0.6918], ["O", 0.4857, 0.6561, 0.9099], ["Hf", 0.7612, 0.1276, 0.8901], ["O", 0.8986, 0.4828, 0.7931], ["O", 0.4012, 0.0999, 0.904], ["O", 0.5335, 0.1947, 0.817], ["O", 0.5119, 0.686, 0.685], ["Hf", 0.1712, 0.248, 0.8244], ["Hf", 0.5159, 0.8075, 0.9391], ["Hf", 0.8107, 0.1727, 0.7139], ["O", 0.1918, 0.5611, 0.7973], ["Hf", 0.169, 0.6765, 0.7098], ["O", 0.6508, 0.5224, 0.8043], ["Hf", 0.8249, 0.0941, 0.8259], ["Hf", 0.3423, 0.589, 0.8271], ["O", 0.7378, 0.7445, 0.8882], ["O", 0.9704, 0.4765, 0.6402], ["O", 0.3719, 0.4197, 0.8102], ["O", 0.6293, 0.4279, 0.863], ["O", 0.0212, 0.9895, 0.641], ["O", 0.7501, 0.8974, 0.8449]]}, "definitions": "The barrier for holes is the channel's valence edge less the insulator's, and that for electrons is the insulator's conduction edge less the channel's. By our own rule, the glass's valence edge passes over one filled level for every 20 anions, which in oxides usually puts it 0.2 to 0.7 eV under the highest, and with nitrogen can put it further. Its conduction edge passes over up to as many empty levels that are spread over fewer than ten atoms.", "run_times": ["r²SCAN and HSE06 on the channel's crystal (4 atoms): 11 s on 16 vCPUs (Intel Xeon).", "melt, quench and vibrations of the glass with PET-MAD, 6 runs (110 atoms): 1,547 to 1,748 s each on 4 vCPUs (AMD EPYC).", "r²SCAN relaxation of the glass in the DFT code, 6 runs (110 atoms): 543 to 1,457 s each on 16 vCPUs (Intel Xeon).", "levels of the glass in the DFT code, once with HSE06 and twice with dielectric-dependent PBE0, 6 runs (110 atoms): 823 to 1,585 s each on 16 vCPUs (Intel Xeon).", "melt and quench of the insulator on the channel with PET-MAD, 10 runs (287 atoms): 1,143 to 1,571 s each on 16 vCPUs (AMD EPYC).", "r²SCAN relaxation of the stack in the DFT code, 10 runs (377 atoms): 505 to 2,061 s each on 16 vCPUs (Intel Xeon)."]}